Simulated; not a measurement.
{"formula": "RbBi2CuBr8", "space_group": "P-1", "property": "electric field gradients and quadrupole couplings", "method": {"name": "r²SCAN+rVV10", "program": "dft", "known_error": "In our tests on 74 crystals, 83 quadrupole couplings of various elements lay typically 10% from the measured ones, and within 25% four times in five, though small ones can be far off."}, "notes": ["The gradients are for atoms at rest. Vzz is the tensor's principal value of largest size. A coupling is the size of eQVzz/h, for the isotope's tabulated quadrupole moment Q (Stone, IAEA, INDC(NDS)-0833, 2021, and for Bi arXiv:2503.19488). A site's number counts its element's sites in the structure's order. The gradients are calculated with harder PAW data than usual, which can change the gradients at elements other than Bi by about a tenth.", "Spin–orbit coupling is left out, which can move the gradients at and beside Bi. In our tests it moved some heavy elements' by next to nothing, and Bi's in Bi₂Se₃ by over half.", "The remaining notes are on the crystal's structure and ground state.", "r²SCAN binds monovalent Cu in halides too weakly against divalent Cu and the metal, by 0.3 to 0.5 eV for each Cu atom in our tests against measurement. So it makes the real CuCl, CuBr and CuI unstable, and halides with less Cu too stable.", "r²SCAN+rVV10 puts Cu's and Ag's filled d levels too high, so such a compound's gap is typically 1 to 2 eV too narrow, and can close.", "With spin–orbit coupling a gap in r²SCAN+rVV10 is usually too narrow, so it needn't be nearer the real one than the gap without."], "caution": "Some of these results are doubtful; see the notes after them.", "values": {"sites": {"Rb": {"Vzz_1e21_V_per_m2": 4.44, "asymmetry": 0.26, "isotope": "87Rb", "quadrupole_coupling_size_MHz": 14.3, "highest_NQR_line_MHz": 7.24}, "Bi": {"Vzz_1e21_V_per_m2": -30.5, "asymmetry": 0.17, "Vzz_axis": "towards a neighbouring Br", "isotope": "209Bi", "quadrupole_coupling_size_MHz": 312, "highest_NQR_line_MHz": 51.8}, "Cu": {"Vzz_1e21_V_per_m2": -8.15, "asymmetry": 0.19, "isotope": "63Cu", "quadrupole_coupling_size_MHz": 43.3, "highest_NQR_line_MHz": 21.8}, "Br1": {"Vzz_1e21_V_per_m2": -17.6, "asymmetry": 0.98, "isotope": "79Br", "quadrupole_coupling_size_MHz": 131, "highest_NQR_line_MHz": 75.6}, "Br2": {"Vzz_1e21_V_per_m2": -21.6, "asymmetry": 0.27, "isotope": "79Br", "quadrupole_coupling_size_MHz": 161, "highest_NQR_line_MHz": 81.7}, "Br3": {"Vzz_1e21_V_per_m2": -28.0, "asymmetry": 0.06, "isotope": "79Br", "quadrupole_coupling_size_MHz": 209, "highest_NQR_line_MHz": 105}, "Br4": {"Vzz_1e21_V_per_m2": 35.3, "asymmetry": 0.07, "isotope": "79Br", "quadrupole_coupling_size_MHz": 263, "highest_NQR_line_MHz": 132}}}, "structure": {"cell": {"a": 6.59, "b": 8.447, "c": 8.36, "alpha": 82.82, "beta": 65.29, "gamma": 90.3}, "sites": [["Rb", "1a", 0, 0, 0], ["Bi", "2i", 0.0106, 0.2598, 0.4815], ["Cu", "1c", 0, 0.5, 0], ["Br", "2i", 0.2079, 0.6944, 0.7809], ["Br", "2i", 0.274, 0.0151, 0.2735], ["Br", "2i", 0.2702, 0.5467, 0.2623], ["Br", "2i", 0.2876, 0.2543, 0.6436]], "relaxed_in": "r²SCAN+rVV10", "starting_structure": "a calculated one from the Alexandria database"}, "ground_state": {"method": "r²SCAN+rVV10", "program": "dft", "energy_above_hull_meV_per_atom": 70, "magnetic_order": "none"}, "notes_on_the_results": {"notes": ["By Löwdin's projections, Bi's p orbital along the axis of Vzz holds 0.71 electrons, and the two across it 0.65 each on average. These counts move charge from anions to cations, so they compare only between sites with like neighbours, and to about 0.03 electron. In our tests an imbalance of under 0.2 electron followed the gradient poorly.", "Where the asymmetry is near 1, Vzz's sign and axis say little."]}, "run_times": {"this_property": ["r²SCAN+rVV10 single point with electric field gradients (12 atoms, 96 k-points, 800 eV cutoff): 53 s on 16 vCPUs (Intel Xeon).", "r²SCAN+rVV10 single point (12 atoms, 96 k-points): 22 s on 16 vCPUs (Intel Xeon).", "Together these used 20 vCPU-minutes."]}}